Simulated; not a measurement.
{"formula": "Ti6Sn2O", "space_group": "I4/mmm", "property": "electric field gradients and quadrupole couplings", "method": {"name": "r²SCAN", "program": "dft", "known_error": "In our tests on 74 crystals, none a known magnet or with a U, 83 quadrupole couplings lay typically 10% from the measured ones, but small ones can be far off, and in four salts with nearly degenerate d orbitals Fe's Mössbauer splittings were mostly 1.6 to 3 times too large."}, "notes": ["The gradients are for atoms at rest. Vzz is the tensor's principal value of largest size. A coupling is the size of eQVzz/h, for the isotope's tabulated quadrupole moment Q (Stone, IAEA, INDC(NDS)-0833, 2021). A site's number counts its element's sites in the structure's order.", "Spin–orbit coupling is left out, which can move the gradients at and beside Sn. In our tests it moved some heavy elements' by next to nothing, and Bi's in Bi₂Se₃ by over half.", "The gradients are those of the magnetic state, whose order, uneven filling of the orbitals or slight distortion can give a site a gradient or an asymmetry that the structure's symmetry forbids. Where it makes a site's atoms differ, the largest is given. An NQR line leaves out the hyperfine field of that order, which would split it.", "The remaining notes are on the crystal's structure and ground state.", "r²SCAN can give a metal moments that are too large, or that the real one lacks, and can choose the wrong order."], "caution": "Some of these results are doubtful; see the notes after them.", "values": {"sites": {"Ti1": {"Vzz_1e21_V_per_m2": -5.73, "asymmetry": 0.0, "Vzz_axis": "along c (towards a neighbouring O)", "isotope": "49Ti", "quadrupole_coupling_size_MHz": 34.2, "highest_NQR_line_MHz": 7.33}, "Ti2": {"Vzz_1e21_V_per_m2": -3.85, "asymmetry": 0.33, "Vzz_axis": "at right angles to c (towards a neighbouring O)", "isotope": "49Ti", "quadrupole_coupling_size_MHz": 23.0, "highest_NQR_line_MHz": 4.87}, "Sn": {"Vzz_1e21_V_per_m2": 1.1, "asymmetry": 0.0}, "O": {"Vzz_1e21_V_per_m2": 0.45, "asymmetry": 0.0, "isotope": "17O", "quadrupole_coupling_size_MHz": 0.281, "highest_NQR_line_MHz": 0.084}}}, "structure": {"cell": {"a": 5.788, "c": 8.705}, "sites": [["Ti", "4e", 0, 0, 0.2465], ["Ti", "8h", 0.2619, 0.2619, 0], ["Sn", "4d", 0, 0.5, 0.25], ["O", "2a", 0, 0, 0]], "relaxed_in": "r²SCAN", "starting_structure": "a calculated one from the Alexandria database"}, "ground_state": {"method": "r²SCAN", "program": "dft", "energy_above_hull_meV_per_atom": 63, "magnetic_order": "antiferromagnetic"}, "notes_on_the_results": {"notes": ["At Sn and O, a coarser mesh of k-points may change the gradient by up to a quarter, or by 0.04 × 10²¹ V/m² where it is small.", "The remaining notes are on the crystal's structure and ground state.", "The crystal's relaxation began in space group Fm-3m with 9 atoms in the primitive cell, and didn't keep that symmetry.", "The crystal lies 63 meV per atom above another structure of this formula, one built by analogy with a form of Ti₆Pb₂O, in space group P-3m1."]}, "run_times": {"this_property": ["r²SCAN single point with electric field gradients, 2 runs (18 atoms, spin-polarised): 43 s (294 k-points) and 62 s (640 k-points) on 16 vCPUs (AMD EPYC)."]}}